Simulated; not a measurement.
{"material": "amorphous SiO₂/largely crystalline HfO₂ with an oxide layer of 75% Ta and 25% Pr", "family": "dipole layers between amorphous silica and largely crystalline hafnia", "design": {"dopant": "Pr", "codopant": "Ta", "share": 75}, "added_cations_1e14_per_cm2": {"Pr": 1.81, "Ta": 5.44}, "method": "Learned potentials made this structure. NEP89 quenched the two films, and PET-MAD relaxed them, and then, with every mass set to 25 u, melted the middle of the stack at 5000 K, held it at 3200 K for 4.5 ps, cooled it to 1400 K in 9 ps and then to 100 K, and relaxed it. r²SCAN in our DFT code at 500 eV (PAW, Γ point, dipole correction) then relaxed it for up to 12 steps, towards 0.12 eV/Å. Atoms tagged 0 stayed where the potentials put them, and those tagged 2 moved as one body. The undoped stacks' and crystalline oxides' values were calculated beforehand in our DFT code, with the same PAW files. A threshold shift is the vacuum step of a blank, which is the same stack with a layer of HfO₂, less this stack's. The learned potential is poor for open 4f shells, so it melted La in place of Pr, and only the DFT relaxation tells the two apart. There Pr is trivalent, with its 4f electrons held in the core, so their levels are left out of the gap.", "check_against_measurements": "This method missed its check: for six elements, differences between mean shifts were 0.32 V off, where 0.25 was allowed and predicting no change gives 0.44. That supports a large change's direction, and not its size. The other quantities are unchecked. No measured shift was compared for Pr.", "limits": "There is no silicon channel, gate metal or fixed charge, and the layer was put at the interface by hand. The potentials have no explicit long-range electrostatics. PET-MAD's energies favour large dipoles more than r²SCAN's do, so it probably exaggerates differences between layers. The slab's free faces can set its gap. The melt's height is fixed by an assumed volume for each oxide, which the added thickness mostly repeats.", "note": "This is one small glass. Its step scatters from glass to glass by 0.6 to 1.2 V, depending on the layer, so only the mean of many is a prediction. A state's shares are as our DFT code divides it among the atoms, and another division would give other shares.", "caution": "Some of these results are doubtful; see the notes after them.", "zero_of_the_shifts": "The blank only adds HfO₂ to HfO₂, which should shift nothing, yet its vacuum step lies 0.26 ± 0.05 V from that of the stack with no layer, for an unknown cause. So the zero of these shifts is unsure by about that much, and those from the blank were mostly more negative than the measured ones. This layer's mean shift is negative from the blank and positive from the stack with no layer, so the calculation doesn't show which way it moves a threshold.", "threshold_shift_of_all_cells_V": {"mean": -0.26, "standard_error": 0.074, "cells": 127, "mean_from_the_stack_with_no_layer": 0.009}, "r2SCAN": {"vacuum_step_hafnia_less_silica_eV": -1.588, "slab_gap_eV": 3.802, "highest_filled_state_shares": {"Si": 0.0, "O": 0.95, "Hf": 0.05, "Ta": 0.0, "Pr": 0.0}, "lowest_empty_state_shares": {"Si": 0.0, "O": 0.34, "Hf": 0.08, "Ta": 0.57, "Pr": 0.0}, "threshold_shift_V": -0.814, "largest_force_left_eV_per_angstrom": 0.179, "dopants": {"Pr": {"effective_coordination_number": 4.3, "oxygen_bond_angstrom": 2.32, "share_of_its_oxygens_on_Si": 0.44, "share_of_its_oxygens_on_Hf": 0.33}, "Ta": {"effective_coordination_number": 4.77, "oxygen_bond_angstrom": 1.923, "share_of_its_oxygens_on_Si": 0.19, "share_of_its_oxygens_on_Hf": 0.65}}, "Si_O_Si_bridges": 43, "oxygens_on_one_Si": 10, "O_O_bonds": 0}, "structure_from_the_learned_potentials": {"cell_angstrom": [10.5, 10.5, 30.0], "elements": "Si O O O O O Si Si Si O O Si O O O O Si O Si O O Si Si O O O Si O O Si O O Si Si O Si O Si O O Si Si Si O O O O O Si O O O O O O O O O Si O O O Si O Si O Si O O O Si O Hf Hf Hf O O O O O O O O O O O O Hf Hf Hf O O Hf Hf Hf O Hf Hf O Hf Hf O O O O O Hf O O O Hf Hf O Hf O O O Hf O Hf O O O O O O O O Hf O O O O O O Hf Hf Hf O Hf O O O O O Ta O O O O Ta Ta O O O O Ta O O O O O Ta O Pr O O O Pr Ta", "tags": "11100010111010010101100000010100011110001100100101010010101101101001010122221122211221111112112221212121112211112111221221111222221221212221112211111111111111111111111111", "positions_angstrom": [[9.594, 5.786, 11.315], [9.166, 5.032, 9.934], [4.479, 9.902, 10.212], [1.648, 9.165, 5.783], [3.771, 7.743, 5.405], [7.476, 1.032, 6.046], [2.846, 2.336, 12.426], [8.667, 5.42, 8.459], [9.397, 6.113, 15.512], [1.746, 1.132, 12.347], [6.178, 3.579, 11.287], [5.131, 8.196, 6.192], [10.385, 9.72, 12.636], [7.151, 5.95, 8.339], [3.136, 3.356, 7.348], [6.079, 7.048, 11.668], [9.757, 3.975, 6.437], [9.092, 4.921, 12.545], [4.71, 3.02, 7.32], [3.952, 2.164, 11.243], [2.042, 4.356, 9.564], [0.182, 9.459, 6.399], [2.316, 7.725, 6.101], [6.136, 0.165, 8.068], [9.752, 8.157, 6.062], [8.655, 4.036, 7.625], [6.038, 0.501, 6.508], [1.956, 9.435, 11.052], [9.465, 2.635, 5.632], [2.086, 4.946, 11.117], [4.958, 1.707, 6.382], [1.26, 6.576, 5.682], [10.224, 6.617, 6.247], [3.452, 8.91, 10.93], [3.499, 2.308, 13.918], [5.378, 2.483, 10.463], [10.443, 6.798, 14.55], [5.891, 5.716, 7.35], [1.317, 1.88, 8.65], [0.708, 3.971, 7.154], [5.996, 10.258, 9.646], [4.602, 6.751, 12.31], [0.189, 0.71, 8.809], [9.818, 6.382, 7.818], [2.778, 0.839, 17.007], [0.458, 9.828, 7.975], [9.933, 0.17, 5.683], [6.296, 1.112, 10.472], [9.016, 1.282, 6.399], [1.994, 3.689, 12.13], [6.062, 6.858, 6.176], [10.471, 0.478, 10.37], [9.345, 1.273, 8.02], [4.539, 5.926, 8.242], [3.466, 7.573, 10.034], [2.402, 7.455, 7.711], [8.753, 7.211, 11.145], [9.585, 5.311, 5.508], [0.877, 0.001, 11.621], [3.514, 5.681, 11.685], [4.741, 8.423, 7.763], [3.835, 8.233, 12.389], [8.835, 10.168, 13.035], [5.104, 2.772, 8.865], [7.378, 8.052, 11.356], [5.697, 9.625, 5.686], [1.774, 3.389, 8.219], [0.775, 5.929, 11.321], [5.662, 4.224, 6.75], [9.781, 1.336, 16.963], [3.788, 7.325, 8.518], [6.952, 8.996, 10.074], [4.349, 4.519, 24.155], [7.85, 9.772, 24.173], [6.099, 1.855, 23.058], [7.849, 0.74, 22.781], [2.598, 7.353, 21.0], [2.458, 6.543, 16.276], [6.101, 8.478, 24.542], [4.35, 3.266, 22.57], [7.853, 8.521, 22.588], [6.004, 7.197, 20.744], [8.54, 1.154, 12.602], [6.097, 5.667, 24.588], [6.096, 0.421, 24.594], [1.19, 2.347, 15.327], [5.986, 2.053, 20.954], [0.32, 3.229, 16.85], [4.285, 8.408, 20.369], [2.526, 5.765, 18.0], [9.643, 7.919, 20.903], [4.349, 0.739, 22.773], [6.021, 6.111, 18.718], [0.801, 3.513, 20.427], [4.349, 9.774, 24.17], [0.849, 0.74, 22.774], [0.849, 4.521, 24.161], [6.109, 0.731, 19.542], [4.352, 8.519, 22.587], [6.618, 3.218, 16.736], [7.848, 4.519, 24.159], [0.599, 4.964, 18.117], [2.599, 0.424, 24.591], [9.864, 5.039, 20.396], [5.909, 9.658, 20.751], [0.971, 2.192, 18.769], [2.601, 7.109, 23.068], [9.596, 3.227, 24.534], [9.874, 1.997, 20.839], [4.328, 1.816, 19.079], [4.25, 3.306, 20.489], [1.036, 8.533, 20.486], [9.602, 8.48, 24.544], [7.732, 8.477, 20.524], [4.896, 2.456, 16.387], [0.818, 9.108, 16.166], [7.85, 5.995, 22.775], [9.598, 1.858, 23.062], [9.247, 3.346, 18.492], [9.601, 7.11, 23.069], [2.601, 5.668, 24.588], [4.771, 9.729, 18.523], [7.305, 1.56, 18.022], [0.299, 9.985, 19.026], [2.476, 2.075, 20.898], [2.6, 3.228, 24.526], [0.845, 3.267, 22.576], [9.6, 0.423, 24.595], [2.599, 1.856, 23.057], [7.849, 3.268, 22.573], [2.608, 4.462, 19.887], [9.599, 5.668, 24.588], [0.851, 5.992, 22.774], [5.506, 4.54, 19.673], [0.85, 8.518, 22.587], [9.399, 1.248, 19.048], [0.849, 9.774, 24.169], [6.1, 7.11, 23.067], [6.098, 3.226, 24.528], [2.541, 0.91, 19.013], [4.114, 7.013, 18.794], [7.833, 6.472, 15.102], [4.351, 5.992, 22.77], [2.599, 8.48, 24.541], [8.091, 10.377, 19.839], [9.226, 5.288, 18.659], [6.049, 7.534, 16.798], [9.604, 4.529, 15.863], [7.959, 6.854, 19.199], [8.69, 9.467, 17.409], [5.102, 9.159, 16.729], [8.237, 0.46, 16.16], [6.472, 4.266, 14.905], [2.487, 3.782, 16.954], [4.851, 6.409, 13.911], [7.716, 2.137, 15.422], [10.38, 8.584, 17.557], [1.113, 7.492, 18.712], [8.861, 10.074, 14.673], [3.794, 9.013, 15.521], [5.14, 5.203, 16.9], [6.364, 10.315, 16.065], [3.044, 2.305, 15.836], [2.69, 9.796, 20.216], [7.691, 3.226, 12.945], [7.454, 4.897, 17.746], [7.713, 9.067, 12.578], [9.566, 6.804, 17.076], [1.949, 7.801, 14.527], [6.008, 5.996, 15.381]]}, "structure_after_r2SCAN": {"cell_angstrom": [10.5, 10.5, 30.0], "elements": "Si O O O O O Si Si Si O O Si O O O O Si O Si O O Si Si O O O Si O O Si O O Si Si O Si O Si O O Si Si Si O O O O O Si O O O O O O O O O Si O O O Si O Si O Si O O O Si O Hf Hf Hf O O O O O O O O O O O O Hf Hf Hf O O Hf Hf Hf O Hf Hf O Hf Hf O O O O O Hf O O O Hf Hf O Hf O O O Hf O Hf O O O O O O O O Hf O O O O O O Hf Hf Hf O Hf O O O O O Ta O O O O Ta Ta O O O O Ta O O O O O Ta O Pr O O O Pr Ta", "tags": "11100010111010010101100000010100011110001100100101010010101101101001010122221122211221111112112221212121112211112111221221111222221221212221112211111111111111111111111111", "positions_angstrom": [[9.529, 5.795, 11.304], [9.16, 5.013, 9.927], [4.396, 9.939, 10.148], [1.648, 9.165, 5.783], [3.771, 7.743, 5.405], [7.476, 1.032, 6.046], [2.77, 2.353, 12.346], [8.667, 5.42, 8.459], [9.069, 6.234, 15.098], [1.671, 1.151, 12.291], [6.101, 3.562, 11.311], [5.131, 8.196, 6.192], [10.335, 9.728, 12.628], [7.151, 5.95, 8.339], [3.136, 3.356, 7.348], [5.982, 7.067, 11.618], [9.757, 3.975, 6.437], [9.023, 4.938, 12.533], [4.71, 3.02, 7.32], [3.863, 2.168, 11.166], [1.997, 4.371, 9.542], [0.182, 9.459, 6.399], [2.316, 7.725, 6.101], [6.136, 0.165, 8.068], [9.752, 8.157, 6.062], [8.655, 4.036, 7.625], [6.038, 0.501, 6.508], [1.88, 9.436, 11.029], [9.465, 2.635, 5.632], [2.01, 4.966, 11.082], [4.958, 1.707, 6.382], [1.26, 6.576, 5.682], [10.224, 6.617, 6.247], [3.39, 8.948, 10.886], [3.428, 2.292, 13.831], [5.332, 2.47, 10.459], [10.085, 6.991, 14.166], [5.891, 5.716, 7.35], [1.317, 1.88, 8.65], [0.708, 3.971, 7.154], [5.939, 10.258, 9.624], [4.496, 6.785, 12.243], [0.189, 0.71, 8.809], [9.818, 6.382, 7.818], [2.446, 0.89, 16.816], [0.458, 9.828, 7.975], [9.933, 0.17, 5.683], [6.233, 1.088, 10.49], [9.016, 1.282, 6.399], [1.917, 3.709, 12.096], [6.062, 6.858, 6.176], [10.397, 0.473, 10.353], [9.345, 1.273, 8.02], [4.539, 5.926, 8.242], [3.439, 7.595, 10.021], [2.402, 7.455, 7.711], [8.666, 7.197, 11.083], [9.585, 5.311, 5.508], [0.809, 0.013, 11.59], [3.418, 5.711, 11.62], [4.741, 8.423, 7.763], [3.753, 8.283, 12.346], [8.752, 10.189, 12.935], [5.104, 2.772, 8.865], [7.294, 8.037, 11.278], [5.697, 9.625, 5.686], [1.774, 3.389, 8.219], [0.71, 5.954, 11.315], [5.662, 4.224, 6.75], [9.467, 1.406, 16.711], [3.788, 7.325, 8.518], [6.857, 8.958, 9.991], [3.917, 4.656, 23.855], [7.418, 9.909, 23.873], [5.667, 1.992, 22.758], [7.417, 0.877, 22.481], [2.174, 7.492, 20.713], [1.909, 6.645, 15.965], [5.669, 8.614, 24.243], [3.918, 3.403, 22.27], [7.421, 8.658, 22.288], [5.6, 7.28, 20.438], [8.522, 1.198, 12.551], [5.665, 5.804, 24.288], [5.664, 0.558, 24.294], [0.992, 2.47, 15.047], [5.589, 2.172, 20.669], [-0.024, 3.306, 16.497], [3.876, 8.526, 20.086], [2.342, 5.756, 17.557], [9.236, 7.995, 20.618], [3.917, 0.876, 22.473], [5.576, 6.23, 18.467], [0.432, 3.696, 20.148], [3.917, 9.911, 23.87], [0.417, 0.877, 22.474], [0.417, 4.658, 23.861], [5.702, 0.78, 19.314], [3.92, 8.656, 22.287], [6.47, 3.235, 16.622], [7.416, 4.656, 23.859], [0.219, 5.032, 17.762], [2.167, 0.56, 24.291], [9.41, 5.086, 19.947], [5.521, 9.747, 20.537], [0.487, 2.401, 18.482], [2.169, 7.246, 22.768], [9.164, 3.364, 24.234], [9.438, 2.186, 20.507], [3.88, 1.807, 18.887], [3.869, 3.381, 20.168], [0.628, 8.667, 20.202], [9.17, 8.617, 24.244], [7.352, 8.553, 20.222], [4.64, 2.593, 16.378], [0.539, 9.224, 15.898], [7.418, 6.132, 22.475], [9.166, 1.995, 22.762], [8.546, 3.515, 17.9], [9.169, 7.248, 22.769], [2.169, 5.805, 24.288], [4.51, 9.761, 18.251], [6.965, 1.496, 17.797], [-0.013, 10.174, 18.762], [2.029, 2.199, 20.605], [2.168, 3.365, 24.226], [0.413, 3.404, 22.277], [9.168, 0.56, 24.295], [2.167, 1.994, 22.757], [7.417, 3.405, 22.273], [2.241, 4.576, 19.605], [9.167, 5.805, 24.289], [0.419, 6.129, 22.474], [5.175, 4.504, 19.22], [0.418, 8.655, 22.287], [9.0, 1.314, 18.776], [0.417, 9.911, 23.869], [5.668, 7.247, 22.767], [5.666, 3.362, 24.228], [2.021, 1.024, 18.79], [3.704, 7.14, 18.546], [7.493, 6.524, 14.747], [3.919, 6.13, 22.47], [2.167, 8.617, 24.241], [7.733, 10.459, 19.662], [8.836, 5.41, 18.203], [5.766, 7.647, 16.596], [9.31, 4.652, 15.475], [7.573, 6.905, 18.869], [8.364, 9.573, 17.279], [4.798, 9.239, 16.446], [7.91, 0.448, 15.95], [6.113, 4.229, 14.805], [2.182, 3.822, 16.748], [4.659, 6.44, 13.83], [7.472, 2.168, 15.241], [10.068, 8.653, 17.248], [0.664, 7.631, 18.46], [8.658, 10.017, 14.56], [3.437, 9.07, 15.305], [4.422, 5.488, 16.718], [6.043, 10.384, 15.701], [2.833, 2.35, 15.691], [2.321, 9.909, 19.929], [7.61, 3.259, 12.966], [6.917, 5.231, 17.127], [7.64, 9.116, 12.433], [9.226, 6.935, 16.683], [1.609, 7.97, 14.196], [5.736, 5.971, 15.322]]}, "notes_on_the_results": {"known_limit": "Where our DFT code holds a lanthanide's 4f shell in the core, it uses pslibrary's PAW files with an added f projector. That projector was set by agreement with VASP, so a repeat in VASP isn't wholly independent. "}, "run_times": ["melt and quench of 2 cells with the learned potential PET-MAD, 64 runs (170 atoms): 3,091 to 5,997 s each on 4 vCPUs (AMD EPYC, Intel Xeon).", "r²SCAN relaxation in our DFT code, 128 runs (170 atoms): 136 to 836 s each on 16 vCPUs (AMD EPYC, Intel Xeon).", "HSE06 single point in our DFT code, 4 runs (170 atoms): 491 to 578 s each on 16 vCPUs (AMD EPYC)."]}